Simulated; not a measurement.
{"formula": "CaYPd2", "space_group": "Fm-3m", "property": "plasma frequency and Fermi velocity", "method": {"name": "r²SCAN", "program": "The DFT code and BoltzTraP2 26.3.1", "known_error": "In our tests on 28 metals, its plasma frequencies missed the measured ones by 13% in the median and were mostly too high, most of all in the magnets Fe and FeSn, at 1.7 and 2.6 times the measured."}, "notes": ["BoltzTraP2 interpolated the bands from 84 irreducible k-points. The sums over the Fermi surface are at 300 K, without spin–orbit coupling. The plasma frequency is Drude's, unscreened. All electrons are taken to have one mean free path λ, which isn't calculated. Correlations that make electrons heavier are left out."], "values": {"plasma_frequency_eV": 5.8, "rms_fermi_velocity_1e5_m_per_s": 7.47, "resistivity_times_mean_free_path_1e-16_ohm_m2": 11.3}, "structure": {"cell": {"a": 6.983}, "sites": [["Ca", "4a", 0, 0, 0], ["Y", "4b", 0.5, 0.5, 0.5], ["Pd", "8c", 0.25, 0.25, 0.25]], "relaxed_in": "r²SCAN", "starting_structure": "a calculated one from the Materials Project"}, "ground_state": {"method": "r²SCAN", "program": "dft", "energy_above_hull_meV_per_atom": 24, "magnetic_order": "none"}, "notes_on_the_results": {"notes": ["On their own k-mesh, these sums have 0.49 states per eV and atom at the Fermi level.", "The remaining notes are on the crystal's structure and ground state.", "The crystal lies 24 meV per atom above another structure of this formula, one from Alexandria in space group P4/mmm."]}, "run_times": {"this_property": ["r²SCAN single point with band energies, 3 runs (4 atoms, 8×8×8 k-mesh): from 7 s (bands at 45 k-points) to 19 s (bands at 320 k-points) on 4 vCPUs (Intel Xeon), summing to 34 s.", "BoltzTraP2, band interpolation and Boltzmann transport, 2 runs (4 atoms, 3 bands): 10 s (84 irreducible k-points) and 11 s (45 irreducible k-points) on 4 vCPUs (Intel Xeon).", "Together these used 3.7 vCPU-minutes."]}}